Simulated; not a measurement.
{"formula": "MgNbRh2", "space_group": "I4/mmm", "property": "Bader charges", "method": {"name": "r²SCAN, with Bader's analysis of the density", "program": "our DFT code", "known_error": "In our tests on over 100 crystals, our DFT code's and VASP's mean charges of an element differed by 0.01 e in the median, and by about 0.3 e at most, in perchlorates, where our DFT code's match a calculation with all the electrons."}, "notes": ["A Bader charge is not an oxidation state: in a salt it's usually smaller, and in an alloy it also counts how the atoms share the space.", "Our own script averages the atoms' charges, and gives any maximum of the density on a bond between two like atoms of a non-metal or metalloid to those atoms.", "Electrons between the atoms, as in an electride, count as an atom's unless the density has a maximum there."], "caution": "The crystal's structure or ground state is in some doubt; see the notes after the results.", "values": {"mean_charges_e": {"Mg": 1.58, "Nb": 1.26, "Rh": -1.42}, "mean_basin_volumes_Å3": {"Mg": 5.0, "Nb": 13.8, "Rh": 21.1}}, "structure": {"cell": {"a": 4.249, "c": 6.775}, "sites": [["Mg", "2a", 0, 0, 0], ["Nb", "2b", 0, 0, 0.5], ["Rh", "4d", 0, 0.5, 0.25]], "relaxed_in": "r²SCAN", "starting_structure": "a calculated one from the Open Quantum Materials Database"}, "ground_state": {"method": "r²SCAN", "program": "our DFT code", "energy_above_hull_meV_per_atom": 13, "magnetic_order": "none"}, "notes_on_the_results": {"notes": ["The remaining notes are on the crystal's structure and ground state.", "Learned potentials relaxed some other structures of this formula and put them higher, and DFT didn't calculate them, so one may still be lower."]}, "run_times": {"this_property": ["Our DFT code, r²SCAN single point with Bader charges (4 atoms, 3,456 k-points): 18 s on 4 vCPUs (AMD EPYC)."]}}